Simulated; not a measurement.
{"formula": "Ca2V(PO4)(P2O7)", "space_group": "P2_1/c", "property": "effective masses", "method": {"name": "r²SCAN+U without spin–orbit coupling or phonons, as the bare bands' conductivity masses, averaged over each edge's carriers at 300 K", "program": "The DFT code and BoltzTraP2 26.3.1"}, "notes": ["A carrier's mass is the harmonic mean over directions.", "The distance to the next band is the least at one k-point, among the states within 0.1 eV of the edge.", "A density-of-states mass is that of one band with both spins which would hold as many carriers.", "The moments are held in their order, which a real crystal may have lost at 300 K. Another order, even of nearly the same energy, can halve or double a heavy mass.", "Values are capped at 50 mₑ. A heavier mass is only rough, and the interpolation's noise can make it far too light.", "These masses can depend strongly on the U, and with the same U two codes differed by a quarter in one of our tests. Real carriers in such a crystal may hop as small polarons, which are left out.", "The remaining notes are on the crystal's structure and ground state.", "In our tests on oxides, the gap in r²SCAN with a U missed measured ones by 0.5 eV on average, and was about as often too wide as too narrow.", "r²SCAN+U can choose the wrong magnetic order, or give one to a crystal that really has none."], "caution": "Some of these results are doubtful; see the notes after them.", "structure": {"cell": {"a": 6.407, "b": 6.64, "c": 19.055, "beta": 99.13}, "sites": [["Ca", "4e", 0.1664, 0.1469, 0.0779], ["Ca", "4e", 0.1678, 0.0089, 0.7716], ["V", "4e", 0.446, 0.6457, 0.1225], ["P", "4e", 0.0716, 0.1573, 0.4112], ["P", "4e", 0.3156, 0.5085, 0.7264], ["P", "4e", 0.3292, 0.7031, 0.9509], ["O", "4e", 0.027, 0.1714, 0.9584], ["O", "4e", 0.1314, 0.558, 0.126], ["O", "4e", 0.1743, 0.6652, 0.7523], ["O", "4e", 0.1844, 0.1786, 0.2036], ["O", "4e", 0.1914, 0.5076, 0.9651], ["O", "4e", 0.1894, 0.6603, 0.4019], ["O", "4e", 0.226, 0.2082, 0.3603], ["O", "4e", 0.4093, 0.7206, 0.5256], ["O", "4e", 0.4057, 0.5785, 0.6586], ["O", "4e", 0.4811, 0.1272, 0.5829], ["O", "4e", 0.4844, 0.5381, 0.2193]], "relaxed_in": "r²SCAN+U (U = 1 eV on V)", "starting_structure": "a measured one from the Crystallography Open Database"}, "values": {"electron_mass_mₑ": 47, "electron_masses_by_direction_mₑ": {"along c": 22, "along b": "over 50", "normal to the bc plane": "over 50"}, "electron_density_of_states_mass_mₑ": 10, "effective_density_of_conduction_states_at_300_K_per_cm3": 8.1e+20, "conduction_bottom_at": "Γ", "distance_to_the_next_conduction_band_of_its_spin_eV": 0.0, "distance_to_the_conduction_bottom_of_the_other_spin_eV": 1.27, "hole_mass_mₑ": 43, "hole_masses_by_direction_mₑ": {"at 3° from a": 19, "at 3° from the normal to the ab plane": "over 50", "along b": "over 50"}, "hole_density_of_states_mass_mₑ": 12, "effective_density_of_valence_states_at_300_K_per_cm3": 1.1e+21, "valence_top_at": "Γ", "distance_to_the_next_valence_band_of_its_spin_eV": 0.0, "distance_to_the_valence_top_of_the_other_spin_eV": 1.27}, "ground_state": {"method": "r²SCAN+U", "program": "dft", "energy_above_hull_meV_per_atom": 0, "magnetic_order": "ferromagnetic", "kind_of_order_is_decided_in_this_method": false}, "notes_on_the_results": {"notes": ["Electrons, whose edge lies at Γ: 22.2 mₑ along c, 57 along b and 750 normal to the bc plane, with a harmonic mean of 46.9. Their density-of-states mass, that of one band with both spins which would hold as many carriers as all their valleys do, is 10.2 mₑ. At the edge's own wavevector, the next band of its spin lies 0.05 eV higher. Among the states within 0.1 eV of the edge, that vertical distance falls to zero. The other spin's edge lies about 1.27 eV higher.", "Holes, whose edge lies at Γ: 18.8 mₑ at 3° from a, 82 at 3° from the normal to the ab plane and 280 along b, with a harmonic mean of 43.5. Their density-of-states mass, that of one band with both spins which would hold as many carriers as all their valleys do, is 12.1 mₑ. At the edge's own wavevector, the next band of its spin lies 0.02 eV lower. Among the states within 0.1 eV of the edge, that vertical distance falls to zero. The other spin's edge lies about 1.27 eV lower.", "The gap of these bands, 1.79 eV, is well under HSE06's, 3.44, but HSE06 can overstate the gaps of such compounds, so either may be the nearer.", "A check of the slopes at some points suggests that the interpolation makes the electrons about 13% too heavy.", "A check of the slopes at some points suggests that the interpolation makes the holes about 13% too heavy.", "The remaining notes are on the crystal's structure and ground state.", "The magnetic order is undecided, since the lowest states are too close to rank with confidence."], "on_the_method": {"known_error": "We have no test on magnets or on bands as narrow as its electrons' and holes', whose masses depend strongly on the functional and the U, and whose real carriers often hop as small polarons."}}, "run_times": {"this_property": ["r²SCAN+U single point with band energies, 7 runs (68 atoms, 48 k-points, spin-polarised): from 94 s (bands at 28 k-points) to 6.8 min (bands at 160 k-points) on 16 vCPUs (AMD EPYC), summing to 27 min.", "BoltzTraP2, band interpolation and Boltzmann transport (68 atoms, 12 bands, 70 irreducible k-points): 4 s on 4 vCPUs (AMD EPYC).", "Together these used 7.3 vCPU-hours."]}}